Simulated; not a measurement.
{"formula": "AgNiO2", "space_group": "R-3m", "property": "magnetic ground state among collinear orders", "method": {"name": "r²SCAN", "program": "dft", "known_error": "On oxides and halides that come out as metals without a U in our tests, it told rightly whether a magnet has a net moment or is an antiferromagnet in 25 of 44, and gave moments to 32 of 38 that have no magnetic order. Its competing phases and elements may have used one too. Put on one zero, their energies agreed within 0.13 meV per atom in nine of ten, but about one magnetic run in fifty ended in another state."}, "notes": ["The moments are spins alone, and a site's is that within a sphere whose radius is about 0.4 of its atom's shortest bond.", "The polarisation is averaged over about 0.1 eV.", "Without a U, r²SCAN can turn an insulating oxide or halide with moments into a metal.", "r²SCAN can give a metal moments that are too large, or that the real one lacks, and can choose the wrong order."], "caution": "Some of these results are doubtful; see the notes after them.", "values": {"magnetic_order": "ferromagnetic", "kind_of_order_is_decided_in_this_method": false, "net_moment_μB_per_formula_unit": 1.0, "magnetisation_T": 0.26, "site_moments_μB": {"Ag": -0.03, "Ni": 0.98}, "spin_polarisation_at_fermi_level_percent": 100, "whole_band_gap_of_the_insulating_spin_eV": 1.57, "list_of_orders": [{"order": "parallel spins", "energy_meV_per_magnetic_atom": 0}, {"order": "spins opposed in none of the Ni–Ni pairs at 2.92 Å, none at 5.06 Å and all at 6.34 Å", "energy_meV_per_magnetic_atom": 12.8}, {"order": "spins opposed in 2/3 of the Ni–Ni pairs at 2.92 Å, 2/3 at 5.06 Å and 2/3 at 6.34 Å", "energy_meV_per_magnetic_atom": 25}, {"order": "spins opposed in 2/3 of the Ni–Ni pairs at 2.92 Å, 2/3 at 5.06 Å and 1/3 at 6.34 Å", "energy_meV_per_magnetic_atom": 34}]}, "measured": ["Measured on AgNiO2 (2H hexagonal, charge-ordered sqrt3 x sqrt3 cell, P6322): ordered moment 1.522 μB (for Ni, 4 K, neutron powder diffraction)."], "structure": {"cell": {"a": 2.923, "c": 18.343}, "sites": [["Ag", "3a", 0, 0, 0], ["Ni", "3b", 0, 0, 0.5], ["O", "6c", 0, 0, 0.1135]], "relaxed_in": "r²SCAN", "starting_structure": "a measured one from the Crystallography Open Database"}, "ground_state": {"method": "r²SCAN", "program": "dft", "energy_above_hull_meV_per_atom": 0}, "notes_on_the_results": {"notes": ["By their coarse meshes of k-points, the list's energies can be several meV off.", "The magnetic order is undecided, since the lowest states are too close to rank with confidence. One of them has opposed spins and no net moment, and the values are for another.", "This is the lowest state found from 14 collinear starts. The list's distances and energies, per Ni, are from rougher runs with fewer k-points, on the structure relaxed from parallel spins. With the two compared states relaxed and with the full k-points, the best other state (spins opposed in 2/3 of the pairs at 2.92 Å, 4/7 at 5.06 Å and 2/3 at 6.34 Å) lies 0.5 meV per Ni higher. The list leaves out further states, from +36 up.", "The Ni ions lie on a symmetry axis and, by a rough count from the net moment, may have their d level partly filled, and no run started from a Jahn–Teller distortion that alternates from ion to ion. So r²SCAN could have missed a gap that needs such a distortion, or an order of the orbitals or charges.", "It is a half-metal, with its gap in the minority spin."]}}